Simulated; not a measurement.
{"formula": "Ag2Br13", "space_group": "P-1", "property": "Bader charges", "method": {"name": "r²SCAN+rVV10, with Bader's analysis of the density", "program": "our DFT code", "known_error": "In our tests on over 100 crystals, our DFT code's and VASP's mean charges of an element differed by 0.01 e in the median, and by about 0.3 e at most, in perchlorates, where our DFT code's match a calculation with all the electrons."}, "notes": ["Sites are numbered by element in the order of the structure's list, and are given only where an element's atoms differ by 0.05 e or more.", "A Bader charge is not an oxidation state: in a salt it's usually smaller, and in an alloy it also counts how the atoms share the space.", "Our own script averages the atoms' charges, and gives any maximum of the density on a bond between two like atoms of a non-metal or metalloid to those atoms.", "Electrons between the atoms, as in an electride, count as an atom's unless the density has a maximum there."], "caution": "The crystal's structure or ground state is in some doubt; see the notes after the results.", "structure": {"cell": {"a": 6.499, "b": 7.97, "c": 9.646, "alpha": 111.1, "beta": 97.36, "gamma": 104.14}, "sites": [["Ag", "2i", 0.1853, 0.8707, 0.1737], ["Br", "1a", 0, 0, 0], ["Br", "2i", 0.0976, 0.1697, 0.4471], ["Br", "2i", 0.2242, 0.4469, 0.3861], ["Br", "2i", 0.2043, 0.3581, 0.9185], ["Br", "2i", 0.3915, 0.7454, 0.3405], ["Br", "2i", 0.3071, 0.6316, 0.8409], ["Br", "2i", 0.4196, 0.915, 0.77]], "relaxed_in": "r²SCAN+rVV10", "starting_structure": "a calculated one from the Alexandria database"}, "values": {"mean_charges_e": {"Ag": 0.65, "Br": -0.1}, "charges_of_unlike_sites_e": {"Br1": -0.34, "Br2": -0.15, "Br3": 0.1, "Br4": -0.14, "Br5": -0.19, "Br6": 0.06, "Br7": -0.16}, "mean_basin_volumes_Å3": {"Ag": 18.6, "Br": 30.9}}, "ground_state": {"method": "r²SCAN+rVV10", "program": "our DFT code", "energy_above_hull_meV_per_atom": 41, "magnetic_order": "none"}, "notes_on_the_results": {"notes": ["The remaining notes are on the crystal's structure and ground state.", "The crystal's relaxation moved far from the starting structure.", "By the formula's charges, there are holes on its Ag or its anions, which r²SCAN+rVV10 may spread too far. So the real crystal may have moments or a gap, as most other salts with such holes do in our calculations."]}, "run_times": {"this_property": ["Our DFT code, r²SCAN+rVV10 single point with Bader charges (15 atoms, 240 k-points): 41 s on 16 vCPUs (Intel Xeon)."]}}